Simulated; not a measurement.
{"formula": "Cu2HfTe2Se", "space_group": "C2/m", "property": "relaxed structure and formation energy", "method": {"name": "r²SCAN", "program": "dft", "known_error": "On compounds other than oxides and halides in our tests, it missed measured formation enthalpies by 0.06 eV per atom and volumes by 1.6% on average. Its competing phases and elements may have used any of our builds. Put on one zero, their energies agreed within 0.13 meV per atom in nine of ten, but about one magnetic run in fifty ended in another state."}, "notes": ["A learned potential took the relaxation's first steps, and DFT finished it. No distortion of lower symmetry was looked for, except any that an order of spins or orbitals brings, so the crystal may be unstable against one.", "The values with spin–orbit coupling rest on a further run, with no atom moved. All the others leave it out.", "The hull is built from a list of measured and predicted phases of these elements, in the same method. Most of those were relaxed by a learned potential and then loosely by DFT, which in a few left the potential's cell as it was.", "In our tests the cohesive energies of 22 transition metals missed by 0.4 eV per atom on average, and a compound carries its elements' errors in proportion.", "A label such as Cu1 counts that element's sites, in the structure's order.", "Our list of phases has no other structure of this formula, so none was compared.", "r²SCAN puts Cu's and Ag's filled d levels too high, so such a compound's gap is typically 0.6 to 1.1 eV too narrow, and can close."], "caution": "Some of these results are doubtful; see the notes after them.", "values": {"formation_energy_eV_per_atom": -0.672, "energy_above_hull_meV_per_atom": 14, "cohesive_energy_eV_per_atom": 4.21, "band_gap_eV": 0.48, "gap_is_direct": false, "least_direct_gap_eV": 0.66, "density_g_per_cm3": 7.42, "volume_Å3_per_atom": 23.85, "magnetic_order": "none", "formation_energy_with_spin_orbit_eV_per_atom": -0.665, "band_gap_with_spin_orbit_eV": 0.39, "least_direct_gap_with_spin_orbit_eV": 0.6, "dimensions_of_bonding": 3, "is_polar": false, "nearest_neighbours_Å": {"Cu–Se": 2.42, "Cu–Te": 2.57, "Hf–Se": 2.64}, "neighbours": {"Cu1": "2 Se at 2.42 and 2.54 Å, 2 Te at 2.57 Å, 1 Cu at 2.68 Å and 2 Hf at 2.96 Å [CuSe₂Te₂ tetrahedron, angles 102 to 117°]", "Cu2": "4 Te (2 at 2.60 and 2 at 2.67 Å), 2 Cu at 2.64 Å and 1 Hf at 2.86 Å [CuTe₄ tetrahedron, angles 98 to 120°]", "Hf": "2 Se at 2.64 Å, 4 Te (1 at 2.76, 2 at 3.05 and 1 at 3.10 Å) and 3 Cu (1 at 2.86 and 2 at 2.96 Å) [HfSe₂Te₄ octahedron, uneven bonds, angles 75 to 104°]", "Te1": "3 Cu (1 at 2.60 and 2 at 2.67 Å) and 3 Hf (2 at 3.05 and 1 at 3.10 Å)", "Te2": "3 Cu (2 at 2.57 and 1 at 2.60 Å) and 1 Hf at 2.76 Å", "Se": "2 Cu at 2.42 and 2.54 Å and 2 Hf at 2.64 Å"}, "lowest_mixture_of_other_formulas": [{"formula": "Cu2HfTe3", "space_group": "C2/m", "share_of_atoms": 0.5, "formation_energy_eV_per_atom": -0.557, "structure_is_from": "the Materials Project"}, {"formula": "HfSe2", "space_group": "P-3m1", "share_of_atoms": 0.25, "formation_energy_eV_per_atom": -1.554, "structure_is_from": "the Materials Project"}, {"formula": "Cu7Te4", "space_group": "P-3m1", "share_of_atoms": 0.229, "formation_energy_eV_per_atom": -0.081, "structure_is_from": "OQMD"}, {"formula": "Cu", "share_of_atoms": 0.021}], "energy_above_that_mixture_meV_per_atom": 14}, "structure": {"cell": {"a": 19.885, "b": 4.021, "c": 7.238, "beta": 98.39}, "sites": [["Cu", "4i", 0.0451, 0, 0.1569], ["Cu", "4i", 0.287, 0, 0.5761], ["Hf", "4i", 0.3579, 0, 0.9488], ["Te", "4i", 0.2498, 0, 0.2166], ["Te", "4i", 0.419, 0, 0.6294], ["Se", "4i", 0.083, 0, 0.854]], "relaxed_in": "r²SCAN", "before_relaxation": {"source": "a calculated one from the Open Quantum Materials Database", "space_group": "C2/m", "cell": {"a": 19.99, "b": 4.036, "c": 7.239, "beta": 98.46}, "sites": [["Cu", "4i", 0.0459, 0, 0.1521], ["Cu", "4i", 0.2873, 0, 0.5765], ["Hf", "4i", 0.3586, 0, 0.9535], ["Te", "4i", 0.2489, 0, 0.2126], ["Te", "4i", 0.4192, 0, 0.6313], ["Se", "4i", 0.0831, 0, 0.845]]}}, "notes_on_the_results": {"notes": ["With a gap as narrow as this crystal's, r²SCAN can put the wrong valley lowest, as it does in Ge.", "Through its 2 Te and 2 Se, Cu1 shares edges with 1 Cu and 2 Hf, and corners with 4 Cu (Cu–Te–Cu 103 to 106°) and 2 Hf. Through its 4 Te, Cu2 shares a face with 1 Hf, edges with 2 Cu, and corners with 4 Cu (Cu–Te–Cu 98 to 106°) and 7 Hf. Through its 4 Te and 2 Se, Hf shares a face with 1 Cu, edges with 2 Cu and 4 Hf, and corners with 9 Cu.", "The formation energy is relative to fcc Cu, hcp Hf, trigonal Te and trigonal Se.", "No moments survive from a start with parallel spins.", "The band gap is indirect, from Γ to the zone-boundary point k = (0, 0, 0.5). The least direct gap lies at a point near k = (0.11, 0, 0.17). Here k is in the reciprocal axes of the conventional cell."]}, "run_times": {"relaxation_and_ground_state": ["The learned potential PET-MAD, first guess at the structure, which DFT may not use (12 atoms): 12 s on 4 vCPUs (Intel Xeon).", "r²SCAN single point, 4 runs (12 atoms): from 14 s (48 k-points) to 29 s (160 k-points) on 4 vCPUs (AMD EPYC), summing to 89 s.", "r²SCAN relaxation (12 atoms, 80 k-points, 7 steps): 17 s on 16 vCPUs (AMD EPYC).", "r²SCAN single point with band energies (12 atoms, 96 k-points, bands at 130 k-points): 19 s on 16 vCPUs (AMD EPYC).", "r²SCAN single point with band energies, 2 runs (12 atoms, 96 k-points): 22 s (bands at 21 k-points) and 22 s (bands at 11 k-points) on 4 vCPUs (AMD EPYC).", "r²SCAN+SOC single point with band energies (12 atoms, 48 k-points, bands at 13 k-points): 24 s on 16 vCPUs (AMD EPYC).", "Together these used 26 vCPU-minutes."]}}